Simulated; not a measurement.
{"formula": "Ca2Pd4GeP3", "space_group": "P-4m2", "property": "plasma frequency and Fermi velocity", "method": {"name": "r²SCAN", "program": "The DFT code and BoltzTraP2 26.3.1", "known_error": "In our tests on 28 metals, its plasma frequencies missed the measured ones by 13% in the median and were mostly too high, most of all in the magnets Fe and FeSn, at 1.7 and 2.6 times the measured."}, "notes": ["BoltzTraP2 interpolated the bands from 288 irreducible k-points. The sums over the Fermi surface are at 300 K, without spin–orbit coupling. The plasma frequency is Drude's, unscreened. All electrons are taken to have one mean free path λ, which isn't calculated. Correlations that make electrons heavier are left out."], "structure": {"cell": {"a": 4.157, "c": 10.125}, "sites": [["Ca", "2g", 0, 0.5, 0.2444], ["Pd", "1a", 0, 0, 0], ["Pd", "1b", 0.5, 0.5, 0], ["Pd", "2g", 0, 0.5, 0.6362], ["Ge", "1c", 0.5, 0.5, 0.5], ["P", "1d", 0, 0, 0.5], ["P", "2g", 0, 0.5, 0.8675]], "relaxed_in": "r²SCAN", "starting_structure": "a calculated one from the Alexandria database"}, "values": {"plasma_frequency_eV": 4.37, "rms_fermi_velocity_1e5_m_per_s": 5.19, "resistivity_times_mean_free_path_1e-16_ohm_m2": 14.1, "lowest_plasma_frequency_eV": 4.1, "highest_plasma_frequency_eV": 4.49, "resistivity_times_mean_free_path_along_best_axis_1e-16_ohm_m2": 13.0, "resistivity_times_mean_free_path_along_worst_axis_1e-16_ohm_m2": 17.1}, "ground_state": {"method": "r²SCAN", "program": "dft", "energy_above_hull_meV_per_atom": 96, "magnetic_order": "none"}, "notes_on_the_results": {"notes": ["The plasma frequency is 4.49 eV in the ab plane and 4.10 along c, with a root mean square of 4.37. On their own k-mesh, these sums have 0.47 states per eV and atom at the Fermi level.", "The resistivity times λ is 13.0 × 10⁻¹⁶ Ω m² in the ab plane and 17.1 along c, with a harmonic mean of 14.1."]}, "run_times": {"this_property": ["r²SCAN single point with band energies (10 atoms, 256 k-points, bands at 50 k-points): 21 s on 4 vCPUs (AMD EPYC).", "r²SCAN single point with band energies, 4 runs (10 atoms, 256 k-points): from 11 s (bands at 288 k-points) to 24 s (bands at 320 k-points) on 16 vCPUs (AMD EPYC), summing to 74 s.", "BoltzTraP2, band interpolation and Boltzmann transport, 3 runs (10 atoms, 6 bands): from 5 s (288 irreducible k-points) to 6 s (126 irreducible k-points) on 4 vCPUs (AMD EPYC), summing to 17 s.", "Together these used 22 vCPU-minutes."]}}